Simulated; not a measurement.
{"formula": "Rh3PtZn4", "space_group": "R-3m", "property": "electric field gradients and quadrupole couplings", "method": {"name": "r²SCAN", "program": "dft", "known_error": "These runs use's own PAW data, which differ from the ground state's."}, "notes": ["The gradients are for atoms at rest. Vzz is the tensor's principal value of largest size. A coupling is the size of eQVzz/h, for the isotope's tabulated quadrupole moment Q (Stone, IAEA, INDC(NDS)-0833, 2021). A site's number counts its element's sites in the structure's order.", "Spin–orbit coupling is left out, which can move the gradients at and beside Pt. In our tests it moved some heavy elements' by next to nothing, and Bi's in Bi₂Se₃ by over half.", "We haven't compared a gradient at Pt with measurement, so the known error doesn't cover it."], "caution": "Some of these results are doubtful; see the notes after them.", "structure": {"cell": {"a": 4.237, "c": 20.781}, "sites": [["Rh", "3a", 0, 0, 0], ["Rh", "6c", 0, 0, 0.2493], ["Pt", "3b", 0, 0, 0.5], ["Zn", "6c", 0, 0, 0.1237], ["Zn", "6c", 0, 0, 0.3738]], "relaxed_in": "r²SCAN", "starting_structure": "a guess, made by putting other elements into another crystal's structure, and relaxing or resizing it with learned potentials"}, "values": {"sites": {"Rh1": {"Vzz_1e21_V_per_m2": -0.61, "asymmetry": 0.0}, "Rh2": {"Vzz_1e21_V_per_m2": -0.1, "asymmetry": 0.0}, "Pt": {"Vzz_1e21_V_per_m2": 1.75, "asymmetry": 0.0, "Vzz_axis": "along c (towards a neighbouring Zn)"}, "Zn1": {"Vzz_1e21_V_per_m2": 0.04}, "Zn2": {"Vzz_1e21_V_per_m2": 0.02}}}, "ground_state": {"method": "r²SCAN", "program": "dft", "energy_above_hull_meV_per_atom": 0, "magnetic_order": "none"}, "notes_on_the_results": {"notes": ["By Löwdin's projections in the DFT code, Pt's d orbitals hold 9.30 electrons, and dxy + dx²−y² − (dxz + dyz)/2 − dz² is +0.01, with z along the axis of Vzz. These counts move charge from anions to cations, so they compare only between sites with like neighbours, and to about 0.03 electron. A positive imbalance makes Vzz more positive, but uneven p orbitals, which aren't counted, often outweigh it.", "The gradient at Pt is what is left of large parts that cancel.", "At Rh1, Rh2, Zn1 and Zn2, a coarser mesh of k-points may change the gradient by up to a quarter, or by 0.04 × 10²¹ V/m² where it is small.", "At Zn1 the asymmetry comes out as 0.00, and 67Zn's coupling and highest NQR line as 0.105 and 0.031 MHz. Only Vzz is given as a value, and it shows only that the gradient is near zero, since in a metal so small a one may be mostly the k-mesh's noise.", "At Zn2 the asymmetry comes out as 0.00, and 67Zn's coupling and highest NQR line as 0.054 and 0.016 MHz. Only Vzz is given as a value, and it shows only that the gradient is near zero, since in a metal so small a one may be mostly the k-mesh's noise."]}, "run_times": {"this_property": ["r²SCAN single point with electric field gradients (8 atoms, 4,000 k-points): 64 s on 4 vCPUs (Intel Xeon).", "r²SCAN single point with electric field gradients on a coarser k-mesh as a check (8 atoms, 1,728 k-points): 23 s on 4 vCPUs (Intel Xeon).", "r²SCAN single point (8 atoms, 864 k-points): 21 s on 4 vCPUs (AMD EPYC).", "Together these used 7.2 vCPU-minutes."]}}